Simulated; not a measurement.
{"formula": "In(OH)3", "space_group": "R-3", "property": "an insulator's band gap by Slater's half-occupation idea, a semilocal stand-in for GW", "method": {"name": "the DFT-1/2 method, starting from the crystal as relaxed in r²SCAN", "program": "VASP 6.6.1; Quantum ESPRESSO 7.5 for the free atoms' tabulated potentials", "run_in": "PBEsol-1/2", "in_general": "Ferreira, Marques and Teles's method (2008) adds to PBEsol the change in an atom's potential on losing half an electron, cut off to give the widest gap. It is self-consistent, without spin–orbit coupling. Against Tran and Blaha's measured gaps (2017), ours average 0.3 eV too wide for 32 semiconductors (at worst 1.0), and too narrow for five wide-gap oxides (0.5), seven wide-gap halides (1.0), and copper(I) oxide and halides (0.9). Quantum ESPRESSO's atomic code gives that change in the potential, and VASP the levels. Our own scripts trim the change, add it to the PAW data, choose the shells and radii, and find the band edges.", "caveats": ["Its base functional and its rule for d shells were kept here partly because the alternatives overshot measured gaps further, and this crystal may have been among those compared.", "The real crystal is cubic, with each H in one of two places at random. This is an ordered model of it."]}, "caution": "Some of these results are doubtful; see the notes after them.", "values": {"band_gap_in_PBEsol-1/2_in_eV": 5.2, "excess_of_the_least_direct_gap_over_the_band_gap_in_PBEsol-1/2_in_eV": 0.08}, "structure": {"cell": {"a": 11.324, "c": 6.859}, "sites": [["In", "3a", 0, 0, 0], ["In", "9e", 0.5, 0, 0], ["O", "18f", 0.0074, 0.1629, 0.1759], ["O", "18f", 0.0528, 0.2732, 0.6037], ["H", "18f", 0.0235, 0.5992, 0.6505], ["H", "18f", 0.0734, 0.8807, 0.7382]], "relaxed_in": "r²SCAN", "starting_structure": "a calculated one from the Materials Project"}, "notes_on_the_results": {"notes": ["Band gap in PBEsol-1/2, by VASP, on the structure that r²SCAN gave: 5.20 eV, indirect, from the zone-boundary point k = (0, 1, 0.5) to Γ. The least direct gap is 5.28 eV, at Γ. Here k is in the reciprocal axes of the conventional cell.", "In plain PBEsol, the valence top's projection on the atoms' orbitals is 85% O p and 14% In d. Half an electron was taken from O 2p.", "The radius was scanned on a coarser k-mesh, where plain PBEsol gives a gap of 2.88 eV. With O 2p's potential cut off at 1.24, 1.45 and 1.70 Å, the gap is 5.02, 5.19 and 4.83 eV, so 1.41 Å was taken, at the peak of a curve through those.", "With the correction, In 4d holds 16% of the top on that mesh, short of the quarter from which a shell is corrected. Correcting it too would give 5.56 eV there, in place of 5.20. That threshold is only a convention, and a like crystal may fall on its other side.", "With the correction, the projection is 82% O p and 17% In d at the valence top, and 65% In s and 27% O s at the conduction bottom.", "Band gap in r²SCAN itself, by our DFT code in the ground state: 3.57 eV, indirect, from the zone-boundary point k = (0, 1, 0.5) to Γ."]}, "run_times": {"this_calculation": ["VASP, PBEsol-1/2 ground state and band-edge search, with the coarser runs that choose the correction (28 atoms, 32 k-points): 9.0 min on 16 vCPUs (AMD EPYC)."]}}